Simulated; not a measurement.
{"formula": "Na7Co2O6", "space_group": "C2/c", "property": "relaxed structure and ground state", "method": {"name": "PBE+U (U = 3.32 eV on Co)", "program": "dft", "in_general": "The crystal is relaxed with density functional theory in a plane-wave PAW code, using PBE+U, with spin. That is PBE, a GGA functional, with Dudarev's U of 2.4 eV on V, 2.8 eV on Cr, 3.9 eV on Mn, 3.5 eV on Fe, 3.32 eV on Co, 6.2 eV on Ni, 4.38 eV on Mo and 6.2 eV on W. DFT starts from a learned potential's guess (PET-MAD or PET-OMat) where that lies near the starting structure, and from the starting structure too where the guess goes far. A few collinear magnetic orders are tried wherever a moment survives, and the relaxation keeps the starting symmetry unless such an order, or an order of the orbitals, lowers it. All this is at 0 K, for perfectly ordered crystals, without zero-point energy, spin–orbit coupling or long-range dispersion forces. Each U acts on the metal's d orbitals, made orthogonal to its neighbours' orbitals. The values are those that Wang et al. use (2021, Sci. Rep. 11, 15496), but we refitted V's, Cr's and Fe's to measured enthalpies, since theirs act on other orbitals and are too strong on these. With a U the d electrons can settle in several states. So where a magnetic ion's electrons have a choice of orbitals, or a magnet has little or no gap, the DFT code searches for the lowest state within the cell. Where its orbitals have less symmetry than the crystal, the atoms are free to follow.", "caveats": ["The reference energies of O₂, F₂, Cl₂ and each metal with a U, and most values of U, were fitted to measured formation enthalpies, which may have included this crystal's."]}, "caution": "Some of these results are doubtful; see the notes after them.", "structure": {"cell": {"a": 14.699, "b": 5.826, "c": 10.686, "beta": 105.19}, "sites": [["Na", "4e", 0, 0.0692, 0.25], ["Na", "8f", 0.0599, 0.3644, 0.6513], ["Na", "8f", 0.1678, 0.4058, 0.4058], ["Na", "8f", 0.2233, 0.0399, 0.8054], ["Co", "8f", 0.1245, 0.1152, 0.0398], ["O", "8f", 0.0961, 0.2327, 0.8758], ["O", "8f", 0.1209, 0.2712, 0.1889], ["O", "8f", 0.1737, 0.1734, 0.5822]], "relaxed_in": "PBE+U (U = 3.32 eV on Co)", "starting_structure": "a measured one from the Crystallography Open Database", "before_relaxation": {"space_group": "C2/c", "cell": {"a": 14.603, "b": 5.813, "c": 10.586, "beta": 104.97}, "sites": [["Na", "4e", 0, 0.0718, 0.25], ["Na", "8f", 0.0603, 0.3633, 0.6507], ["Na", "8f", 0.167, 0.4054, 0.4053], ["Na", "8f", 0.2239, 0.0334, 0.806], ["Co", "8f", 0.1238, 0.1159, 0.039], ["O", "8f", 0.0958, 0.2322, 0.8764], ["O", "8f", 0.1205, 0.2742, 0.1872], ["O", "8f", 0.1733, 0.1696, 0.5803]]}}, "values": {"volume_Å3_per_atom": 14.72, "density_g_per_cm3": 2.82, "formation_energy_eV_per_atom": -1.434, "band_gap_eV": 0.0, "magnetic_order": "antiferromagnetic", "net_spin_moment_μB_per_formula_unit": 0.0, "largest_atomic_spin_moment_μB": 2.45}, "measured": ["Measured at an unlisted temperature: a = 14.603 Å, b = 5.813 Å, c = 10.586 Å and β = 104.97° (Sofin et al., Solid State Sciences 6, 1163, 2004; COD 1534980). The relaxed volume is 1.7% larger. In the measured cell, the relaxed fractional coordinates put every atom within 0.04 Å of its measured place."], "notes_on_the_results": {"notes": ["Relaxed Na₇Co₂O₆: space group C2/c, 30 atoms in the primitive cell, 14.72 Å³ per atom, 2.82 g/cm³", "Neighbours: Na1 has 4 O (2 at 2.36 and 2 at 2.43 Å) [NaO₄, with angles of 87, 98, 120 and 125°]. Na2 and Na3 have 4 O at 2.29 to 2.44 Å [NaO₄, with angles of 88 to 130°]. Na4 has 5 O at 2.43 to 2.71 Å [distorted NaO₅ square pyramid]. Co has 3 O (1 at 1.82, 1 at 1.84 and 1 at 1.85 Å) [CoO₃ trigonal plane]. O1, O2 and O3 have 1 Co at 1.82 to 1.85 Å and 5 Na at 2.29 to 2.71 Å. The shortest Na–Na distance is 2.96 Å, Na–Co 2.97 Å and Co–Co 3.78 Å.", "Formation energy: −1.434 eV per atom, from bcc Na (space group Im-3m), Co's fitted energy and O₂'s fitted energy.", "Magnetism: undecided, since the lowest states are too close to rank with confidence. One has a net moment of 7.0 μB per formula unit, and the results here are for another, which is antiferromagnetic, with no net moment. Spins are opposed in all of the Co–Co pairs at 3.78 Å and in all at 4.30 Å. The spins form alternating (010) layers, 1.3 to 1.6 Å apart. The moments within atomic spheres, whose radii are about 0.4 of each atom's shortest bond and so grow with it, are Co ±2.45, O1 ±0.19, O2 ±0.23, O3 ±0.24 μB.", "This is the lowest state found from 12 collinear starts. On the structure relaxed from parallel spins, rougher runs with fewer k-points give the states these energies in meV per Co, by the share of Co–Co pairs that are opposed: this order (all at 3.78 Å and all at 4.30 Å), −3.6; all at 3.78 Å and none at 4.30 Å, −1.6; all at 3.78 Å and half at 4.30 Å, −0.6; parallel, 0. With the full k-points, and relaxed only where that promised a gain, this state lies 3.6 meV per Co below parallel spins. Relaxing this order promised next to no gain, so its structure is the one to which the parallel start relaxed. The list leaves out further states, from +0.2 up.", "Occupations of the d shells' natural orbitals, out of 1 for each spin, with U = 3.32 eV on Co: Co, majority 1.00 × 2, 0.99 × 2, 0.96 and minority 0.91, 0.68, 0.31, 0.27, 0.14.", "These electrons may settle in several states, and this is the lowest that a search found in this cell.", "Band gap (PBE+U): none, or under 0.05 eV. Its Fermi level lies less than 0.1 eV above a gap of about 0.6 eV, with 2 electrons between them for every 30 atoms, and less than 0.1 eV below a gap of about 1.2 eV, with 2 holes between them for every 30 atoms. The density of states at the Fermi level, averaged over about 0.1 eV, is 0.59 per eV per atom."]}, "run_times": {"this_calculation": ["The learned potential PET-OMat, first guess at the structure, which DFT may not use (30 atoms): 11 s on 4 vCPUs (AMD EPYC).", "PBE+U single point, 5 runs (30 atoms, spin-polarised): from 31 s (24 k-points) to 62 s (15 k-points, light settings) on 4 vCPUs (AMD EPYC), summing to 3.9 min.", "PBE+U single point, 14 runs (spin-polarised): from 31 s to 9.5 min (both of those: 30 atoms, 72 k-points, light settings) on 16 vCPUs, summing to 35 min.", "PBE+U search for the lowest filling of the orbitals, 2 runs (30 atoms, 9 k-points, spin-polarised, light settings): 30 s to 2.8 min each on 4 vCPUs (AMD EPYC).", "PBE+U relaxation (30 atoms, 108 k-points, spin-polarised, 6 steps): 3.4 min on 16 vCPUs (AMD EPYC).", "PBE+U single point (30 atoms, 72 k-points, light settings): 11 s on 16 vCPUs (Intel Xeon).", "PBE+U single point with band energies (30 atoms, 240 k-points, bands at 166 k-points, spin-polarised): 8.6 min on 16 vCPUs (Intel Xeon).", "Together these used 13 vCPU-hours."]}}